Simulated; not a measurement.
{"formula": "Th6Sb3AsP2", "space_group": "C2/m", "property": "plasma frequency and Fermi velocity", "method": {"name": "r²SCAN+rVV10", "program": "The DFT code and BoltzTraP2 26.3.1", "known_error": "In our tests on 28 metals, its plasma frequencies missed the measured ones by 13% in the median and were mostly too high, most of all in the magnets Fe and FeSn, at 1.7 and 2.6 times the measured."}, "notes": ["BoltzTraP2 interpolated the bands from 1241 irreducible k-points. The sums over the Fermi surface are at 300 K, without spin–orbit coupling. The plasma frequency is Drude's, unscreened. All electrons are taken to have one mean free path λ, which isn't calculated. Correlations that make electrons heavier are left out."], "structure": {"cell": {"a": 7.443, "b": 12.895, "c": 7.596, "beta": 109.06}, "sites": [["Th", "4i", 0.2312, 0, 0.717], ["Th", "8j", 0.2437, 0.3295, 0.7196], ["Sb", "2a", 0, 0, 0], ["Sb", "4g", 0, 0.3362, 0], ["As", "2d", 0, 0.5, 0.5], ["P", "4h", 0, 0.1672, 0.5]], "relaxed_in": "r²SCAN+rVV10", "starting_structure": "a calculated one from the Alexandria database"}, "values": {"plasma_frequency_eV": 2.54, "rms_fermi_velocity_1e5_m_per_s": 4.3, "resistivity_times_mean_free_path_1e-16_ohm_m2": 34.5, "lowest_plasma_frequency_eV": 1.42, "highest_plasma_frequency_eV": 2.96, "resistivity_times_mean_free_path_along_best_axis_1e-16_ohm_m2": 25.8, "resistivity_times_mean_free_path_along_worst_axis_1e-16_ohm_m2": 97.3}, "ground_state": {"method": "r²SCAN+rVV10", "program": "dft", "energy_above_hull_meV_per_atom": 0, "magnetic_order": "none"}, "notes_on_the_results": {"notes": ["The plasma frequency is 2.96 eV along a, 2.92 along b and 1.42 normal to the ab plane, with a root mean square of 2.54. On their own k-mesh, these sums have 0.38 states per eV and atom at the Fermi level.", "The resistivity times λ is 25.8 × 10⁻¹⁶ Ω m² along a, 26.3 along b and 97.3 normal to the ab plane, with a harmonic mean of 34.5."]}, "run_times": {"this_property": ["r²SCAN+rVV10 single point with band energies, 7 runs (12 atoms, 135 k-points): from 10 s (bands at 75 k-points) to 83 s (bands at 320 k-points) on 16 vCPUs, summing to 4.0 min.", "BoltzTraP2, band interpolation and Boltzmann transport, 4 runs (12 atoms, 7 bands): from 5 s (183 irreducible k-points) to 8 s (1,241 irreducible k-points) on 4 vCPUs (AMD EPYC), summing to 26 s.", "Together these used 66 vCPU-minutes."]}}